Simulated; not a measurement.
{"formula": "Bi4Co6O19", "space_group": "R3", "property": "Bader charges", "method": {"name": "r²SCAN+U (U = 2.3 eV on Co), with Bader's analysis of the density", "program": "our DFT code", "known_error": "In our tests on over 100 crystals, our DFT code's and VASP's mean charges of an element differed by 0.01 e in the median, and by about 0.3 e at most, in perchlorates, where our DFT code's match a calculation with all the electrons."}, "notes": ["Sites are numbered by element in the order of the structure's list, and are given only where an element's atoms differ by 0.05 e or more.", "A Bader charge is not an oxidation state: in a salt it's usually smaller, and in an alloy it also counts how the atoms share the space.", "Our own script averages the atoms' charges, and gives any maximum of the density on a bond between two like atoms of a non-metal or metalloid to those atoms.", "Electrons between the atoms, as in an electride, count as an atom's unless the density has a maximum there.", "The values leave out spin–orbit coupling.", "The remaining notes are on the crystal's structure and ground state.", "r²SCAN+U can choose the wrong magnetic order, or give one to a crystal that really has none.", "With a U, an order of the d orbitals can distort a crystal far more than it really does."], "caution": "The crystal's structure or ground state is in some doubt; see the notes after the results.", "structure": {"cell": {"a": 12.048, "c": 7.47}, "sites": [["Bi", "3a", 0, 0, 0], ["Bi", "9b", 0.1082, 0.5555, 0.2384], ["Co", "9b", 0.0532, 0.604, 0.796], ["Co", "9b", 0.113, 0.3833, 0.9151], ["O", "3a", 0, 0, 0.6834], ["O", "9b", 0.0295, 0.355, 0.4009], ["O", "9b", 0.043, 0.7019, 0.3501], ["O", "9b", 0.0702, 0.186, 0.2564], ["O", "9b", 0.0984, 0.5473, 0.5883], ["O", "9b", 0.1984, 0.7582, 0.7445], ["O", "9b", 0.213, 0.7825, 0.119]], "relaxed_in": "r²SCAN+U (U = 2.3 eV on Co)", "starting_structure": "a calculated one from the Alexandria database"}, "values": {"mean_charges_e": {"Bi": 2.12, "Co": 1.68, "O": -0.98}, "charges_of_unlike_sites_e": {"O1": -1.15, "O2": -0.97, "O3": -0.97, "O4": -0.96, "O5": -0.96, "O6": -0.98, "O7": -0.95}, "mean_basin_volumes_Å3": {"Bi": 16.2, "Co": 6.4, "O": 11.0}}, "ground_state": {"method": "r²SCAN+U", "program": "our DFT code", "energy_above_hull_meV_per_atom": 135, "magnetic_order": "ferromagnetic", "kind_of_order_is_decided_in_this_method": false}, "notes_on_the_results": {"notes": ["The remaining notes are on the crystal's structure and ground state.", "The crystal's relaxation began in space group I23 with 29 atoms in the primitive cell, and didn't keep that symmetry.", "The magnetic order is undecided, since the lowest states are too close to rank with confidence.", "The ground state's Fermi level lies about 0.3 eV below a gap of about 0.7 eV, with 2 holes between them for every 29 atoms.", "The crystal comes out as a metal with its U, which suits insulators: a U favours moments, and an order of charges or orbitals that would open a gap can be missed."]}, "run_times": {"this_property": ["Our DFT code, r²SCAN+U single point with Bader charges (29 atoms, 256 k-points, spin-polarised): 3.0 min on 16 vCPUs (AMD EPYC)."]}}